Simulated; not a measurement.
{"material": "amorphous SiO₂/largely crystalline HfO₂ with an oxide layer of Tm, at 3.6×10¹⁴ cations/cm²", "family": "thinner and thicker dipole layers between amorphous silica and largely crystalline hafnia", "design": {"dopant": "Tm", "codopant": null, "share": 50, "cations": 4}, "added_cations_1e14_per_cm2": {"Tm": 3.63}, "method": "Learned potentials made this structure. NEP89 quenched the two films, and PET-MAD relaxed them, and then, with every mass set to 25 u, melted the middle of the stack at 5000 K, held it at 3200 K for 4.5 ps, cooled it to 1400 K in 9 ps and then to 100 K, and relaxed it. r²SCAN in our DFT code at 500 eV (PAW, Γ point, dipole correction) then relaxed it for up to 12 steps, towards 0.12 eV/Å. Atoms tagged 0 stayed where the potentials put them, and those tagged 2 moved as one body. The undoped stacks' and crystalline oxides' values were calculated beforehand in our DFT code, with the same PAW files. A threshold shift is the vacuum step of a blank, which is the same stack with a layer of HfO₂, less this stack's. The learned potential is poor for open 4f shells, so it melted Lu in place of Tm, and only the DFT relaxation tells the two apart. There Tm is trivalent, with its 4f electrons held in the core, so their levels are left out of the gap. The blank's layer has as many cations as this one. What HSE06 adds to the blank is taken from a blank with eight. No cell was tested for whether bonds still join the silica to the hafnia.", "check_against_measurements": "At this dose the method failed its check. With La, Al and Y, mean shifts from the blank were 0.165 V off, where predicting no shift gives 0.166, though the three came out in the measured order. From the stack with no layer, which wasn't the check's zero, they were 0.05 V off. The measured values were interpolated or scaled from other doses, and the other elements and quantities are unchecked at this one. No measured shift was compared for Tm.", "limits": "There is no silicon channel, gate metal or fixed charge, and the layer was put at the interface by hand. The potentials have no explicit long-range electrostatics. PET-MAD's energies favour large dipoles more than r²SCAN's do, so it probably exaggerates differences between layers. The slab's free faces can set its gap. The melt's height is fixed by an assumed volume for each oxide, which the added thickness mostly repeats.", "note": "This is one small glass. Its step scatters from glass to glass by 0.6 to 1.2 V, depending on the layer, so only the mean of many is a prediction. A state's shares are as our DFT code divides it among the atoms, and another division would give other shares.", "caution": "Some of these results are doubtful; see the notes after them.", "zero_of_the_shifts": "The blank only adds HfO₂ to HfO₂, which should shift nothing, yet its vacuum step lies 0.21 ± 0.05 V from that of the stack with no layer, for an unknown cause. So the zero of these shifts is unsure by about that much, and those from the blank were mostly more negative than the measured ones. This layer's mean shift is negative from the blank and positive from the stack with no layer, so the calculation doesn't show which way it moves a threshold.", "threshold_shift_of_all_cells_V": {"mean": -0.012, "standard_error": 0.068, "cells": 128, "mean_from_the_stack_with_no_layer": 0.201}, "r2SCAN": {"vacuum_step_hafnia_less_silica_eV": -0.295, "slab_gap_eV": 3.772, "highest_filled_state_shares": {"Si": 0.03, "O": 0.95, "Hf": 0.0, "Tm": 0.01}, "lowest_empty_state_shares": {"Si": 0.01, "O": 0.44, "Hf": 0.53, "Tm": 0.02}, "threshold_shift_V": -0.204, "largest_force_left_eV_per_angstrom": 0.059, "dopants": {"Tm": {"effective_coordination_number": 4.76, "oxygen_bond_angstrom": 2.195, "share_of_its_oxygens_on_Si": 0.67, "share_of_its_oxygens_on_Hf": 0.61}}, "Si_O_Si_bridges": 38, "oxygens_on_one_Si": 20, "O_O_bonds": 0}, "structure_from_the_learned_potentials": {"cell_angstrom": [10.5, 10.5, 29.0], "elements": "Si O O Si Si Si Si O O Si Si O Si O O O O O O Si O O Si O O O O Si O Si O Si O O O O O O Si O O O Si O Si O Si Si O Si O Si Si O O Si O O O O O O O Si O Si O O O O O O O O O O Hf O O O O O O Hf Hf O Hf Hf Hf Hf O Hf O O Hf Hf Hf O O O O O O Hf Hf O O O O O O O Hf O O Hf O O O O O Hf O Hf O O O O O O O Hf O Hf O Hf Hf O O O Hf O Hf Hf O O O Tm Tm Tm O O Tm O", "tags": "1110011111001010100011011001101010001010101110000111001010011011011101011112112112111111121112112111212211211121221112212111221212211211211122111111111111", "positions_angstrom": [[0.095, 1.232, 15.427], [8.562, 6.186, 11.615], [2.185, 6.98, 11.279], [3.596, 3.694, 6.785], [5.059, 10.08, 8.605], [8.444, 1.176, 12.76], [4.352, 1.84, 13.334], [9.325, 10.346, 12.51], [0.672, 10.462, 14.656], [1.475, 8.152, 12.078], [6.963, 6.134, 8.372], [6.933, 4.547, 8.663], [9.399, 9.464, 11.168], [4.485, 0.013, 5.395], [6.989, 9.265, 17.138], [4.47, 0.942, 7.909], [2.329, 9.536, 11.853], [0.477, 1.61, 8.052], [4.698, 9.013, 7.457], [1.615, 8.083, 7.244], [3.365, 5.158, 12.807], [10.152, 5.815, 9.556], [4.222, 6.594, 6.738], [8.593, 3.816, 10.653], [7.277, 0.983, 13.838], [10.227, 4.294, 7.394], [6.672, 10.283, 8.772], [5.04, 9.367, 13.915], [5.387, 3.016, 12.944], [5.058, 1.201, 6.392], [1.372, 7.834, 13.743], [3.952, 9.093, 5.993], [9.846, 10.33, 9.854], [4.401, 7.62, 5.457], [2.312, 8.982, 6.035], [0.42, 6.954, 7.172], [4.672, 4.913, 10.495], [8.428, 6.353, 7.67], [5.384, 4.028, 9.3], [5.656, 6.439, 7.48], [0.008, 8.34, 11.465], [4.059, 3.789, 8.333], [3.789, 10.089, 11.472], [3.844, 1.143, 11.95], [7.628, 2.59, 10.221], [4.502, 2.638, 5.941], [7.608, 0.792, 7.873], [0.862, 3.185, 7.869], [8.03, 2.126, 8.744], [7.354, 7.204, 11.23], [8.969, 1.328, 15.769], [9.543, 5.112, 10.909], [9.959, 5.845, 7.91], [2.048, 3.235, 6.769], [7.955, 8.7, 11.133], [10.395, 0.1, 8.306], [6.797, 6.972, 9.722], [1.39, 3.783, 9.296], [3.802, 5.15, 6.137], [4.227, 9.84, 9.949], [4.92, 9.288, 12.328], [8.996, 0.065, 7.444], [3.148, 2.603, 14.095], [6.413, 4.121, 15.152], [0.916, 9.347, 8.045], [2.317, 3.122, 15.362], [5.999, 2.786, 10.127], [0.789, 2.641, 14.944], [6.688, 1.162, 6.556], [0.201, 4.782, 12.012], [2.917, 7.122, 7.653], [9.472, 2.299, 13.209], [1.502, 0.824, 19.454], [2.156, 5.923, 18.419], [8.911, 9.935, 19.108], [6.845, 0.325, 23.605], [5.25, 4.973, 12.483], [9.977, 7.128, 16.561], [8.774, 6.101, 21.965], [7.191, 1.256, 17.668], [4.17, 2.365, 19.305], [10.039, 4.061, 21.224], [3.06, 2.603, 16.71], [6.672, 0.635, 15.663], [0.77, 8.753, 15.722], [3.806, 7.37, 20.039], [2.723, 0.831, 17.852], [5.524, 6.594, 19.002], [0.411, 2.476, 20.322], [5.372, 5.901, 22.475], [9.169, 7.57, 19.821], [5.63, 2.596, 20.821], [4.88, 0.741, 17.246], [3.685, 9.493, 22.433], [5.959, 10.204, 18.808], [10.438, 5.992, 20.66], [7.711, 7.679, 21.259], [5.788, 2.612, 15.529], [0.674, 1.222, 16.992], [5.318, 5.35, 14.809], [6.757, 4.903, 23.449], [1.977, 7.168, 16.315], [0.477, 7.602, 21.729], [5.605, 9.944, 22.415], [2.684, 7.903, 18.268], [6.506, 8.417, 19.634], [7.518, 2.768, 21.516], [6.416, 6.066, 20.729], [1.439, 3.565, 18.909], [3.892, 10.178, 19.392], [2.096, 2.564, 21.35], [4.553, 4.834, 18.452], [2.849, 0.636, 21.178], [6.17, 7.972, 22.585], [4.719, 0.477, 14.311], [8.666, 8.158, 17.903], [7.218, 6.627, 17.711], [6.49, 0.357, 20.798], [4.73, 4.188, 21.452], [7.752, 1.448, 11.324], [3.618, 6.633, 22.977], [2.942, 4.42, 19.784], [2.265, 9.579, 16.96], [9.246, 0.859, 17.79], [8.653, 9.359, 21.876], [9.997, 0.893, 21.32], [9.711, 9.516, 16.754], [9.009, 2.488, 23.554], [4.244, 8.136, 14.617], [1.945, 5.727, 20.943], [4.565, 1.379, 22.002], [8.428, 4.196, 18.007], [9.375, 2.596, 18.786], [8.287, 1.017, 22.436], [4.651, 7.68, 17.489], [10.321, 9.358, 20.629], [8.411, 4.144, 22.65], [9.632, 4.325, 16.358], [9.831, 5.426, 18.716], [6.685, 3.386, 19.077], [2.568, 7.76, 21.733], [1.563, 9.691, 21.481], [5.318, 2.968, 17.652], [0.69, 5.563, 17.086], [6.454, 9.203, 14.702], [7.595, 4.345, 14.108], [6.802, 4.334, 16.732], [2.926, 6.454, 14.455], [6.005, 7.465, 15.943], [2.186, 4.972, 10.845], [1.968, 4.723, 15.495], [6.2, 6.76, 12.279], [9.696, 4.085, 14.024], [1.038, 8.381, 19.194]]}, "structure_after_r2SCAN": {"cell_angstrom": [10.5, 10.5, 29.0], "elements": "Si O O Si Si Si Si O O Si Si O Si O O O O O O Si O O Si O O O O Si O Si O Si O O O O O O Si O O O Si O Si O Si Si O Si O Si Si O O Si O O O O O O O Si O Si O O O O O O O O O O Hf O O O O O O Hf Hf O Hf Hf Hf Hf O Hf O O Hf Hf Hf O O O O O O Hf Hf O O O O O O O Hf O O Hf O O O O O Hf O Hf O O O O O O O Hf O Hf O Hf Hf O O O Hf O Hf Hf O O O Tm Tm Tm O O Tm O", "tags": "1110011111001010100011011001101010001010101110000111001010011011011101011112112112111111121112112111212211211121221112212111221212211211211122111111111111", "positions_angstrom": [[0.431, 1.315, 15.34], [8.653, 6.242, 11.601], [2.285, 7.064, 11.164], [3.596, 3.694, 6.785], [5.059, 10.08, 8.605], [8.633, 1.304, 12.718], [4.576, 1.924, 13.249], [9.415, 10.404, 12.527], [1.012, 10.554, 14.561], [1.628, 8.202, 12.059], [6.963, 6.134, 8.372], [6.933, 4.547, 8.663], [9.505, 9.505, 11.2], [4.485, 0.013, 5.395], [7.344, 9.397, 17.025], [4.47, 0.942, 7.909], [2.462, 9.602, 11.891], [0.477, 1.61, 8.052], [4.698, 9.013, 7.457], [1.615, 8.083, 7.244], [3.5, 5.252, 12.748], [10.198, 5.862, 9.536], [4.222, 6.594, 6.738], [8.619, 3.887, 10.607], [7.498, 1.231, 13.838], [10.227, 4.294, 7.394], [6.672, 10.283, 8.772], [5.293, 9.497, 13.865], [5.61, 3.099, 12.851], [5.058, 1.201, 6.392], [1.639, 7.846, 13.707], [3.952, 9.093, 5.993], [9.913, 10.353, 9.868], [4.401, 7.62, 5.457], [2.312, 8.982, 6.035], [0.42, 6.954, 7.172], [4.741, 4.963, 10.44], [8.428, 6.353, 7.67], [5.404, 4.02, 9.276], [5.656, 6.439, 7.48], [0.121, 8.399, 11.54], [4.059, 3.789, 8.333], [3.906, 10.151, 11.472], [4.004, 1.219, 11.895], [7.663, 2.633, 10.211], [4.502, 2.638, 5.941], [7.608, 0.792, 7.873], [0.862, 3.185, 7.869], [8.03, 2.126, 8.744], [7.45, 7.258, 11.207], [9.316, 1.455, 15.678], [9.601, 5.153, 10.882], [9.959, 5.845, 7.91], [2.048, 3.235, 6.769], [8.063, 8.744, 11.119], [10.395, 0.1, 8.306], [6.859, 6.989, 9.717], [1.39, 3.783, 9.296], [3.802, 5.15, 6.137], [4.237, 9.831, 9.941], [5.09, 9.385, 12.288], [8.996, 0.065, 7.444], [3.4, 2.717, 14.011], [6.658, 4.25, 15.063], [0.916, 9.347, 8.045], [2.596, 3.228, 15.294], [6.023, 2.79, 10.118], [1.072, 2.745, 14.852], [6.688, 1.162, 6.556], [0.304, 4.852, 11.944], [2.917, 7.122, 7.653], [9.721, 2.406, 13.056], [1.881, 1.004, 19.367], [2.524, 6.066, 18.349], [9.29, 10.106, 19.018], [7.232, 0.504, 23.512], [5.371, 5.04, 12.406], [10.328, 7.268, 16.497], [9.162, 6.281, 21.872], [7.529, 1.394, 17.604], [4.548, 2.529, 19.231], [10.426, 4.24, 21.131], [3.365, 2.705, 16.621], [6.936, 0.764, 15.628], [1.107, 8.866, 15.653], [4.207, 7.523, 19.953], [3.075, 0.948, 17.747], [5.908, 6.74, 18.929], [0.784, 2.656, 20.222], [5.759, 6.081, 22.382], [9.566, 7.748, 19.736], [6.015, 2.776, 20.737], [5.228, 0.857, 17.149], [4.072, 9.672, 22.34], [6.326, 10.356, 18.73], [10.827, 6.171, 20.577], [8.098, 7.859, 21.166], [6.045, 2.759, 15.486], [1.03, 1.333, 16.895], [5.516, 5.424, 14.704], [7.144, 5.082, 23.356], [2.318, 7.28, 16.262], [0.864, 7.782, 21.636], [5.992, 10.123, 22.322], [3.062, 8.027, 18.17], [6.907, 8.576, 19.534], [7.906, 2.947, 21.422], [6.813, 6.234, 20.636], [1.806, 3.741, 18.812], [4.274, 10.35, 19.317], [2.484, 2.744, 21.257], [4.908, 4.996, 18.372], [3.236, 0.816, 21.084], [6.557, 8.152, 22.492], [4.953, 0.598, 14.244], [9.041, 8.323, 17.83], [7.61, 6.755, 17.655], [6.877, 0.536, 20.704], [5.118, 4.368, 21.358], [7.861, 1.506, 11.31], [4.005, 6.812, 22.884], [3.312, 4.571, 19.724], [2.629, 9.695, 16.872], [9.586, 1.04, 17.706], [9.04, 9.538, 21.783], [10.384, 1.072, 21.227], [10.067, 9.666, 16.676], [9.396, 2.668, 23.461], [4.555, 8.27, 14.623], [2.332, 5.907, 20.849], [4.952, 1.558, 21.908], [8.756, 4.403, 17.908], [9.725, 2.773, 18.688], [8.674, 1.197, 22.342], [5.038, 7.846, 17.422], [10.712, 9.54, 20.546], [8.798, 4.324, 22.557], [9.958, 4.479, 16.289], [10.184, 5.584, 18.648], [7.053, 3.568, 18.983], [2.955, 7.94, 21.64], [1.95, 9.871, 21.388], [5.664, 3.147, 17.592], [1.04, 5.686, 17.039], [6.745, 9.369, 14.585], [7.853, 4.464, 14.039], [7.102, 4.516, 16.621], [3.274, 6.542, 14.45], [6.387, 7.644, 15.868], [2.268, 5.035, 10.795], [2.27, 4.822, 15.45], [6.297, 6.837, 12.264], [9.953, 4.164, 13.969], [1.447, 8.55, 19.116]]}, "notes_on_the_results": {"known_limit": "Where our DFT code holds a lanthanide's 4f shell in the core, it uses pslibrary's PAW files with an added f projector. That projector was set by agreement with VASP, so a repeat in VASP isn't wholly independent. "}, "run_times": ["melt and quench of 2 cells with the learned potential PET-MAD, 64 runs (154 atoms): 1,906 to 5,126 s each on 4 vCPUs (AMD EPYC, Intel Xeon).", "r²SCAN relaxation in our DFT code, 128 runs (154 atoms): 114 to 823 s each on 16 vCPUs (AMD EPYC, Intel Xeon).", "HSE06 single point in our DFT code, 4 runs (154 atoms): 477 to 564 s each on 16 vCPUs (AMD EPYC)."]}